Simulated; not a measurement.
{"formula": "Ba2GeSe2S2", "space_group": "P2_1/m", "property": "surface energy and band edges", "of": {"face": "(0 0 1)", "termination": "Ba, with S at 0.48 Å beneath it as cut"}, "method": {"name": "r²SCAN+rVV10 on a slab, with HSE06 for the band edges that are marked so", "program": "dft", "known_error": "In our tests on ten faces, ionisation energies were on average 0.4 eV off in HSE06 and 0.8 in r²SCAN, and up to 1.1 and 1.7 too low (MgO), and seven faces' affinities 0.3 and 0.4 eV off on average, and up to 0.9 and 1.2; the surface energy is untested."}, "notes": ["The band edges are the crystal's own, and leave out the face's states in the gap.", "The cut breaks 8.5 Ba–Se (3.38 Å) and 4.3 Ba–S (3.19 Å) bonds per nm², for the two new faces together.", "The slab is bare and stoichiometric. A learned potential (PET-OMat) chose its cut and starting positions, from which r²SCAN+rVV10 relaxed it, with its middle held. A reconstruction may have been missed.", "The remaining notes are on the crystal's structure and ground state.", "The gap in r²SCAN+rVV10 is typically 20 to 30% too narrow, by our tests."], "structure": {"cell": {"a": 6.668, "b": 7.05, "c": 9.115, "beta": 109.85}, "sites": [["Ba", "2e", 0.1761, 0.25, 0.4079], ["Ba", "2e", 0.2943, 0.25, 0.9603], ["Ge", "2e", 0.7007, 0.25, 0.7809], ["Se", "4f", 0.4759, 0.513, 0.7143], ["S", "2e", 0.8575, 0.25, 0.0404], ["S", "2e", 0.9224, 0.25, 0.6478]], "relaxed_in": "r²SCAN+rVV10", "starting_structure": "a calculated one from the Open Quantum Materials Database", "slab": {"atoms": 42, "thickness_A": 25.7, "surface_cell": {"a": 6.67, "b": 7.05, "gamma": 90.0}}}, "values": {"surface_energy_J_per_m2": 0.47, "ionisation_energy_eV": 4.38, "electron_affinity_eV": 2.27, "ionisation_energy_hse06_eV": 4.65, "electron_affinity_hse06_eV": 2.01, "gap_at_face_eV": 1.84, "filled_surface_states_above_valence_top_eV": 0.27, "tensile_surface_stress_averaged_over_directions_N_per_m": 0.4, "outer_atoms_move_out_from_slab_middle_A": {"Ba": -0.36}}, "ground_state": {"method": "r²SCAN+rVV10", "program": "dft", "energy_above_hull_meV_per_atom": 36, "magnetic_order": "none"}, "notes_on_the_results": {"notes": ["The remaining notes are on the crystal's structure and ground state.", "The crystal lies 36 meV per atom above another structure of this formula, one from OQMD in space group P2_1/m too but with its atoms arranged differently."]}, "run_times": {"this_property": ["The learned potential PET-OMat, first guess at the structure, which DFT may not use (14 atoms): 10 s on 4 vCPUs (AMD EPYC).", "The learned potential PET-OMat, screening and relaxations of candidate slabs, 3 runs (at most 128 atoms): from 55 s (1 face) to 5.0 min (14 faces) on 16 vCPUs (Intel Xeon), summing to 6.8 min.", "r²SCAN+rVV10 relaxation in a fixed cell, 6 runs (cell with vacuum): from 32 s (42 atoms, 6 k-points, 5 steps) to 44 s (42 atoms, 9 k-points, 5 steps) on 16 vCPUs (Intel Xeon), summing to 3.8 min.", "r²SCAN+rVV10 single point, 7 runs (cell with vacuum): from 11 s (28 atoms, 9 k-points) to 81 s (42 atoms, 9 k-points) on 16 vCPUs (Intel Xeon), summing to 3.3 min.", "r²SCAN+rVV10 single point, 5 runs: from 17 s (14 atoms, 3×3×3 k-mesh) to 39 s (28 atoms, 4 k-points, cell with vacuum) on 4 vCPUs (Intel Xeon), summing to 2.1 min.", "r²SCAN+rVV10 single point with band energies, 3 runs (42 atoms, 9 k-points, cell with vacuum): from 43 s (bands at 14 k-points) to 48 s (bands at 16 k-points) on 16 vCPUs (Intel Xeon), summing to 2.2 min.", "r²SCAN+rVV10 single point with band energies, 2 runs (14 atoms, bands at 1 k-point): 9 s (3×3×3 k-mesh) and 10 s (24 k-points) on 4 vCPUs (Intel Xeon).", "HSE06 single point with band energies (14 atoms, 24 k-points, bands at 1 k-point): 12 s on 16 vCPUs (AMD EPYC).", "HSE06 single point, 3 runs (28 atoms, 4 k-points, cell with vacuum): 60 to 73 s each on 16 vCPUs (Intel Xeon), summing to 3.4 min.", "Together these used 5.4 vCPU-hours.", "These runs were for 3 cuts of its faces together."]}}